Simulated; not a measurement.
{"series": "Knocking Mo, kicked with any ligands of its own, off bare Mo(110), along the normal, after a modification (added Cl)", "what_changes": "the coverage, and with it the site", "about": "These values are gathered from the members' own records, and the series may have further members that aren't given here. A pair of members is compared in the methods that have both. The methods disagree on it if two put it in opposite orders, each by more than any stated margin, and it's otherwise too close to tell if one is within that margin. Signs are counted likewise. A percentage is null where the mean size is within the margin. Agreement between methods doesn't show that they're right.", "quantities": [{"quantity": "the least kick that takes it off, in eV", "methods_and_checks": ["Molecular dynamics in r²SCAN in VASP, on few k-points, with each threshold found to within 3%. Where surfaces are compared, each has one site, chosen for its few bonds to the host, and beside a foreign atom if any is. It needn't be the easiest site. A group's atoms all get the same velocity, and the threshold for a recoil of just one of them could be quite different. A sample was searched again in other functionals. Three thresholds in r²SCAN were checked against electron-beam damage. A threshold's largest part is the energy to free an atom, which was checked by 24 elements' cohesive energies, without zero-point or spin–orbit terms. In r²SCAN those are a mean of 0.36 eV (6%) off, and the differences between elements 0.51 eV (25%), of which 94% have the right sign. The three thresholds meet the marks that were set beforehand, but those differences miss theirs, of 20%, so a comparison between elemental solids is rough."], "members": [{"member": "none: Mo from atom 48, with 10 bonds to Mo", "note": "Its own record lists doubts.", "r²SCAN": 7.66}, {"member": "4 in the cell, or 4.8 per nm²: Mo from atom 52, with 12 bonds to Cl and Mo", "note": "It probably has to squeeze past another atom.", "r²SCAN": 9.73}]}, {"quantity": "the frozen removal energy, in eV", "methods_and_checks": ["In VASP, on few k-points. The energy to take the kicked atoms far away with every atom frozen, theirs and the slab's, as single points on the r²SCAN structure. The slab and the free atoms are each neutral, and each the lowest that a few starting spins led to. The other methods start from r²SCAN's electronic states, and only rVV10 has long-range dispersion. Nothing relaxes, so it's more than a desorption energy. It can't be measured."], "members": [{"member": "none: Mo from atom 48, with 10 bonds to Mo", "note": "Its own record lists doubts.", "r²SCAN": 7.36, "r²SCAN+rVV10": 7.75, "PBEsol": 8.95, "RPBE": 7.08}, {"member": "4 in the cell, or 4.8 per nm²: Mo from atom 52, with 12 bonds to Cl and Mo", "r²SCAN": 6.92, "r²SCAN+rVV10": 7.35, "PBEsol": 8.68, "RPBE": 6.61}], "agreement": {"margin": 0.1, "all methods": {"on_each_member's_sign": {"agree": 2, "disagree": 0}, "on_each_pair's_order": {"agree": 1, "disagree": 0}}, "r²SCAN+rVV10 against r²SCAN": {"on_each_member's_sign": {"agree": 2, "disagree": 0}, "on_each_pair's_order": {"agree": 1, "disagree": 0}, "mean_difference": 0.41, "mean_absolute_difference_as_percent_of_the_mean_size": 5.7, "mean_absolute_difference_in_changes_between_members_as_percent_of_their_mean_size": 9.1}, "PBEsol against r²SCAN": {"on_each_member's_sign": {"agree": 2, "disagree": 0}, "on_each_pair's_order": {"agree": 1, "disagree": 0}, "mean_difference": 1.67, "mean_absolute_difference_as_percent_of_the_mean_size": 23.5, "mean_absolute_difference_in_changes_between_members_as_percent_of_their_mean_size": 38.6}, "RPBE against r²SCAN": {"on_each_member's_sign": {"agree": 2, "disagree": 0}, "on_each_pair's_order": {"agree": 1, "disagree": 0}, "mean_difference": -0.295, "mean_absolute_difference_as_percent_of_the_mean_size": 4.1, "mean_absolute_difference_in_changes_between_members_as_percent_of_their_mean_size": 6.8}}}]}